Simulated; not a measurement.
{"material": "amorphous Ga₀.₇Y₀.₃O₁.₅ on GaAs", "family": "amorphous insulators on silicon, germanium and other cubic channels", "design": {"channel": "GaAs", "host": "Ga", "guest": "Y", "share": 0.3, "nitrogen": 0}, "what": "one periodic stack of amorphous Ga₀.₇Y₀.₃O₁.₅ and GaAs(001), with two interfaces", "formula": "Ga90Y18As40O102", "method": "A stack is periodic, with two abrupt interfaces on GaAs(001), and has no native oxide, interlayer, hydrogen or fixed charge. Both of the channel's faces end in Ga. The insulator has just enough extra anions to take the electrons of the faces' cut bonds. The insulator was melted and quenched between the faces by the learned potential PET-MAD, with every mass set to 25 u, under restraints that keep the channel whole, its back bonds free of anions, the anions apart and the film unpolarised. Then r²SCAN relaxed it for up to about eight steps at one k-point, with the channel's inner planes held, and lined up the two sides by the potentials at their atoms. The insulator's edges are medians over 6 cells of the glass alone, which PET-MAD quenched and r²SCAN relaxed. They are from PBE0 with 1/ε∞ of exact exchange, in one snapshot of PET-MAD's zero-point and 300 K vibrations. The channel's edges are HSE06's at r²SCAN's lattice, with the valence edge raised as spin–orbit coupling raises r²SCAN's. The code is our DFT code, but for the channel's lattice and spin–orbit shift and the glass's ε∞, which are VASP's.", "check_against_measurements": {"summary": "This method failed its check, against internal photoemission from one group on 12 channels and photoemission from seven groups on silicon. Between channels, a change in the insulator's conduction edge over the channel's valence edge was 0.68 eV off (root mean square), where 0.5 was allowed and predicting no change gives 0.70. A change of insulator was 0.69 eV off for electrons, against 0.64, and 0.87 for holes, against 0.92. Without silica, both were about twice as far off as predicting no change. Against internal photoemission, the conduction edges of insulators other than silica lay 0.5 eV too low on silicon, on average, and 0.5 eV too high on germanium. Barriers for holes were 0.7 eV too high on average, and Al₂O₃'s and HfO₂'s on silicon 0.9 to 2.3 eV too high. Nine of the alloy channels weren't compared, SiGe among them. The channel's gap, which the barrier for electrons subtracts, is unchecked, as are the density, the permittivity and the bonds.", "properties": {}}, "caveats": ["The potential feels no long-range field, and it sets where the ions near the interface end up, and so the interface's dipole. Melting eight pairs again in r²SCAN moved their mean barriers by up to 0.7 eV, and the standard errors leave that out.", "A stack has a gap if r²SCAN gives it over 0.3 eV at its one k-point. The others are averaged in, and the mean is unsound if they are the majority.", "By our own rule, a cell is partly crystallised if its cations' strongest Bragg peak is over half a perfect crystal's. Glassy ones have 0.15 to 0.4 of it, and some lie between.", "The hybrid's gaps of these glasses can miss those of real films by about 2 eV either way. Silica's is 9.9 eV against a measured 8.9 (Afanas'ev and Stesmans, 2000)."], "this_stack": {"electron_barrier_ev": 0.639, "hole_barrier_ev": 3.34, "r2scan_gap_at_one_k_point_ev": 1.467}, "mean_of_all_stacks": {"electron_barrier_ev": 0.783, "hole_barrier_ev": 3.196, "percent_with_a_gap": 100.0}, "partly_crystallised": false, "strongest_bragg_peak_of_the_cations": 0.152, "mean_atom_of_the_channel_faces": {"bonds_to_insulator_anions": 2.125, "bonds_to_insulator_cations": 0.062, "bonds_along_the_face": 0.0, "share_with_under_four_bonds": 0.0}, "largest_force_left_ev_angstrom": 0.035, "quench_ps": 14.4, "structure_from_learned_potential": {"lattice_angstrom": [[11.336, 0.0, 0.0], [0.0, 11.336, 0.0], [0.0, 0.0, 32.659]], "sites_fractional": [["Ga", 0.0346, 0.0328, 0.4359], ["Ga", 0.2478, 0.2477, 0.4295], ["Ga", 0.9982, 0.506, 0.4215], ["Ga", 0.2089, 0.7188, 0.4348], ["Ga", 0.4992, 0.0286, 0.4323], ["Ga", 0.8024, 0.2864, 0.4382], ["Ga", 0.5331, 0.5187, 0.4425], ["Ga", 0.7506, 0.7377, 0.4398], ["As", 0.13, 0.3759, 0.3864], ["As", 0.3774, 0.1342, 0.3853], ["As", 0.1255, 0.8768, 0.3915], ["As", 0.3789, 0.6236, 0.3987], ["As", 0.6356, 0.3761, 0.3967], ["As", 0.8844, 0.1309, 0.394], ["As", 0.6314, 0.8825, 0.3975], ["As", 0.8665, 0.6348, 0.3865], ["Ga", 0.0022, 0.2504, 0.346], ["Ga", 0.2516, 0.9995, 0.3466], ["Ga", 0.0008, 0.7553, 0.3465], ["Ga", 0.259, 0.5045, 0.348], ["Ga", 0.5083, 0.2573, 0.3472], ["Ga", 0.7522, 0.9995, 0.3499], ["Ga", 0.5032, 0.7558, 0.3517], ["Ga", 0.7471, 0.4999, 0.3471], ["As", 0.125, 0.125, 0.3037], ["As", 0.375, 0.375, 0.3037], ["As", 0.125, 0.625, 0.3037], ["As", 0.375, 0.875, 0.3037], ["As", 0.625, 0.125, 0.3037], ["As", 0.875, 0.375, 0.3037], ["As", 0.625, 0.625, 0.3037], ["As", 0.875, 0.875, 0.3037], ["Ga", 0.0, 0.0, 0.2603], ["Ga", 0.25, 0.25, 0.2603], ["Ga", 0.0, 0.5, 0.2603], ["Ga", 0.25, 0.75, 0.2603], ["Ga", 0.5, 0.0, 0.2603], ["Ga", 0.75, 0.25, 0.2603], ["Ga", 0.5, 0.5, 0.2603], ["Ga", 0.75, 0.75, 0.2603], ["As", 0.125, 0.375, 0.2169], ["As", 0.375, 0.125, 0.2169], ["As", 0.125, 0.875, 0.2169], ["As", 0.375, 0.625, 0.2169], ["As", 0.625, 0.375, 0.2169], ["As", 0.875, 0.125, 0.2169], ["As", 0.625, 0.875, 0.2169], ["As", 0.875, 0.625, 0.2169], ["Ga", 0.0, 0.25, 0.1736], ["Ga", 0.25, 0.0, 0.1736], ["Ga", 0.0, 0.75, 0.1736], ["Ga", 0.25, 0.5, 0.1736], ["Ga", 0.5, 0.25, 0.1736], ["Ga", 0.75, 0.0, 0.1736], ["Ga", 0.5, 0.75, 0.1736], ["Ga", 0.75, 0.5, 0.1736], ["As", 0.125, 0.125, 0.1302], ["As", 0.375, 0.375, 0.1302], ["As", 0.125, 0.625, 0.1302], ["As", 0.375, 0.875, 0.1302], ["As", 0.625, 0.125, 0.1302], ["As", 0.875, 0.375, 0.1302], ["As", 0.625, 0.625, 0.1302], ["As", 0.875, 0.875, 0.1302], ["Ga", 0.0093, 0.9927, 0.0873], ["Ga", 0.2507, 0.2502, 0.0862], ["Ga", 0.0024, 0.5019, 0.0849], ["Ga", 0.2501, 0.7439, 0.0852], ["Ga", 0.5007, 0.0036, 0.0863], ["Ga", 0.7512, 0.2462, 0.0851], ["Ga", 0.5054, 0.4993, 0.0832], ["Ga", 0.7584, 0.7403, 0.0865], ["As", 0.1424, 0.385, 0.0429], ["As", 0.3778, 0.127, 0.0406], ["As", 0.1216, 0.8645, 0.04], ["As", 0.3721, 0.6167, 0.0398], ["As", 0.6404, 0.3695, 0.0347], ["As", 0.8791, 0.1101, 0.0447], ["As", 0.6258, 0.8693, 0.045], ["As", 0.8621, 0.6064, 0.0416], ["Ga", 0.9998, 0.2576, 0.0112], ["Ga", 0.2801, 0.9672, 0.0028], ["Ga", 0.9777, 0.7334, 0.9985], ["Ga", 0.2793, 0.4893, 0.9825], ["Ga", 0.4873, 0.2688, 0.9944], ["Ga", 0.7734, 0.9585, 0.0019], ["Ga", 0.4893, 0.759, 0.0016], ["Ga", 0.7754, 0.4229, 0.9751], ["Ga", 0.9388, 0.8647, 0.7931], ["O", 0.573, 0.9674, 0.8186], ["Ga", 0.5736, 0.1673, 0.6042], ["Y", 0.4224, 0.8315, 0.8226], ["O", 0.4167, 0.0089, 0.8869], ["Ga", 0.0468, 0.3602, 0.9364], ["Y", 0.0183, 0.6985, 0.5093], ["O", 0.7456, 0.3125, 0.9314], ["Y", 0.2452, 0.2026, 0.5816], ["Ga", 0.8184, 0.6866, 0.8521], ["O", 0.4442, 0.1998, 0.8465], ["Ga", 0.8595, 0.2578, 0.6274], ["Ga", 0.2984, 0.5527, 0.8479], ["O", 0.2286, 0.0987, 0.6464], ["Ga", 0.3254, 0.5704, 0.7114], ["O", 0.8044, 0.7588, 0.8009], ["O", 0.3512, 0.3607, 0.5596], ["O", 0.4911, 0.2767, 0.6967], ["O", 0.4152, 0.1827, 0.6227], ["O", 0.3935, 0.8327, 0.5418], ["Ga", 0.8278, 0.0262, 0.6173], ["O", 0.1569, 0.581, 0.8734], ["O", 0.6137, 0.176, 0.5488], ["O", 0.0168, 0.0385, 0.8914], ["Y", 0.2416, 0.9889, 0.4973], ["O", 0.884, 0.397, 0.6602], ["Ga", 0.627, 0.5985, 0.5199], ["O", 0.1494, 0.9888, 0.5649], ["Ga", 0.1033, 0.8943, 0.852], ["Ga", 0.6642, 0.9991, 0.7735], ["O", 0.6965, 0.5616, 0.8522], ["O", 0.2038, 0.7842, 0.4885], ["O", 0.8258, 0.944, 0.6701], ["O", 0.7558, 0.8896, 0.5964], ["Y", 0.4806, 0.2754, 0.5096], ["O", 0.4241, 0.7789, 0.8885], ["O", 0.4061, 0.9434, 0.4675], ["O", 0.6948, 0.5285, 0.5669], ["O", 0.2391, 0.0064, 0.9497], ["O", 0.9594, 0.5429, 0.54], ["Y", 0.3596, 0.3096, 0.7899], ["Ga", 0.7367, 0.6989, 0.9442], ["Y", 0.1957, 0.0138, 0.7675], ["Ga", 0.5719, 0.4911, 0.6026], ["O", 0.0198, 0.3518, 0.8013], ["O", 0.1889, 0.7187, 0.5774], ["Y", 0.8798, 0.5367, 0.5997], ["O", 0.059, 0.2055, 0.9602], ["Y", 0.7984, 0.4105, 0.8733], ["Ga", 0.5592, 0.5413, 0.8263], ["O", 0.2561, 0.9539, 0.8335], ["Ga", 0.7534, 0.1181, 0.5248], ["Ga", 0.8115, 0.4919, 0.7092], ["Ga", 0.085, 0.0395, 0.6607], ["O", 0.7768, 0.5459, 0.9388], ["Ga", 0.6791, 0.7266, 0.769], ["O", 0.8575, 0.6751, 0.6498], ["O", 0.0287, 0.0158, 0.8077], ["O", 0.9173, 0.5605, 0.8553], ["O", 0.6318, 0.7504, 0.5423], ["Y", 0.2587, 0.5225, 0.6012], ["O", 0.1103, 0.3528, 0.7092], ["O", 0.5507, 0.6851, 0.7997], ["O", 0.3527, 0.8901, 0.7595], ["O", 0.3362, 0.8705, 0.6278], ["O", 0.3211, 0.4347, 0.7418], ["O", 0.7532, 0.0425, 0.955], ["Ga", 0.6129, 0.3538, 0.6754], ["Ga", 0.1829, 0.6854, 0.7783], ["Ga", 0.1644, 0.6751, 0.9199], ["O", 0.4699, 0.9964, 0.6891], ["Ga", 0.776, 0.8347, 0.5364], ["Y", 0.0279, 0.707, 0.6854], ["O", 0.1316, 0.3048, 0.5297], ["O", 0.4062, 0.3913, 0.9688], ["O", 0.8375, 0.7551, 0.4866], ["O", 0.5399, 0.4065, 0.7942], ["O", 0.3272, 0.336, 0.4689], ["Ga", 0.9953, 0.9775, 0.5434], ["O", 0.4535, 0.5975, 0.5937], ["O", 0.2155, 0.1868, 0.891], ["O", 0.7628, 0.3016, 0.8196], ["O", 0.6132, 0.7697, 0.6545], ["Ga", 0.1253, 0.0958, 0.9278], ["O", 0.9362, 0.3848, 0.9788], ["O", 0.1666, 0.1226, 0.4523], ["Ga", 0.9047, 0.9659, 0.7188], ["O", 0.3321, 0.4932, 0.6621], ["O", 0.9595, 0.1248, 0.6362], ["Y", 0.0459, 0.1918, 0.8375], ["O", 0.7155, 0.3622, 0.7221], ["O", 0.9979, 0.3522, 0.8825], ["Y", 0.3579, 0.3232, 0.9053], ["Ga", 0.2543, 0.4022, 0.5143], ["Ga", 0.3062, 0.0998, 0.8535], ["O", 0.6296, 0.5131, 0.659], ["O", 0.8859, 0.3449, 0.5825], ["O", 0.5294, 0.4741, 0.4987], ["O", 0.7101, 0.9677, 0.5118], ["O", 0.523, 0.9974, 0.5975], ["O", 0.6934, 0.0913, 0.8821], ["Ga", 0.3366, 0.8935, 0.9185], ["O", 0.7517, 0.7748, 0.8947], ["Ga", 0.1882, 0.8625, 0.6036], ["O", 0.1965, 0.6675, 0.7216], ["Ga", 0.4561, 0.6472, 0.9176], ["Ga", 0.058, 0.4356, 0.7547], ["O", 0.1072, 0.815, 0.7964], ["Y", 0.5045, 0.7937, 0.5973], ["O", 0.9504, 0.8168, 0.7348], ["Ga", 0.2898, 0.7154, 0.5312], ["O", 0.5543, 0.134, 0.4711], ["Ga", 0.7687, 0.8066, 0.6454], ["O", 0.6041, 0.1495, 0.7586], ["O", 0.0683, 0.5586, 0.636], ["O", 0.0529, 0.6579, 0.9577], ["Ga", 0.0571, 0.4124, 0.6603], ["Ga", 0.0515, 0.4823, 0.842], ["O", 0.6153, 0.8626, 0.7428], ["Ga", 0.5916, 0.6442, 0.6882], ["O", 0.2183, 0.1721, 0.8087], ["O", 0.3107, 0.6202, 0.9434], ["O", 0.5712, 0.6889, 0.9564], ["O", 0.328, 0.1636, 0.7383], ["O", 0.3877, 0.8642, 0.9746], ["O", 0.9391, 0.8279, 0.5531], ["O", 0.5167, 0.2036, 0.9424], ["O", 0.8396, 0.8209, 0.9714], ["O", 0.1861, 0.8264, 0.8985], ["O", 0.0871, 0.6146, 0.4508], ["O", 0.448, 0.6891, 0.7093], ["Ga", 0.6727, 0.1698, 0.9327], ["O", 0.7085, 0.6188, 0.7269], ["O", 0.3191, 0.6667, 0.8093], ["Ga", 0.6659, 0.3089, 0.7769], ["O", 0.0516, 0.04, 0.7159], ["O", 0.3574, 0.118, 0.5309], ["O", 0.9435, 0.8389, 0.8536], ["O", 0.2875, 0.3936, 0.8443], ["O", 0.5981, 0.3351, 0.6182], ["O", 0.8228, 0.9954, 0.7671], ["O", 0.7281, 0.1547, 0.63], ["O", 0.1978, 0.4115, 0.9388], ["O", 0.4526, 0.5341, 0.8745], ["O", 0.643, 0.6309, 0.4625], ["Ga", 0.3894, 0.0231, 0.6376], ["Ga", 0.5478, 0.0758, 0.8601], ["Y", 0.2948, 0.3038, 0.6837], ["O", 0.1181, 0.5434, 0.7921], ["Y", 0.5142, 0.9895, 0.5237], ["Y", 0.9519, 0.3565, 0.5207], ["O", 0.1729, 0.3424, 0.6263], ["O", 0.9109, 0.405, 0.4543], ["O", 0.0306, 0.9703, 0.4883], ["O", 0.88, 0.082, 0.5611], ["Ga", 0.4789, 0.1315, 0.7215], ["O", 0.2449, 0.5589, 0.5262], ["Ga", 0.4598, 0.8548, 0.7206], ["O", 0.9572, 0.5373, 0.7245], ["O", 0.079, 0.8773, 0.6458], ["O", 0.8103, 0.2344, 0.4925], ["Y", 0.8374, 0.9499, 0.8999]]}, "structure_after_r2scan": {"lattice_angstrom": [[11.336, 0.0, 0.0], [0.0, 11.336, 0.0], [0.0, 0.0, 32.659]], "sites_fractional": [["Ga", 0.0259, 0.0318, 0.4356], ["Ga", 0.2391, 0.2465, 0.4297], ["Ga", 0.9906, 0.5052, 0.4221], ["Ga", 0.1988, 0.7179, 0.4357], ["Ga", 0.4901, 0.0278, 0.4332], ["Ga", 0.794, 0.2867, 0.4382], ["Ga", 0.5238, 0.5184, 0.4423], ["Ga", 0.74, 0.7373, 0.44], ["As", 0.1244, 0.3768, 0.3868], ["As", 0.3721, 0.1353, 0.3857], ["As", 0.1199, 0.8764, 0.3917], ["As", 0.3715, 0.6243, 0.3993], ["As", 0.6299, 0.377, 0.3969], ["As", 0.8781, 0.1319, 0.394], ["As", 0.625, 0.8836, 0.3979], ["As", 0.8603, 0.6356, 0.3871], ["Ga", 0.9996, 0.2487, 0.3462], ["Ga", 0.2493, 0.9978, 0.3469], ["Ga", 0.998, 0.7531, 0.3466], ["Ga", 0.2567, 0.5033, 0.3481], ["Ga", 0.5063, 0.2561, 0.3473], ["Ga", 0.7494, 0.9984, 0.3499], ["Ga", 0.5003, 0.7544, 0.3519], ["Ga", 0.745, 0.4984, 0.3471], ["As", 0.125, 0.125, 0.3037], ["As", 0.375, 0.375, 0.3037], ["As", 0.125, 0.625, 0.3037], ["As", 0.375, 0.875, 0.3037], ["As", 0.625, 0.125, 0.3037], ["As", 0.875, 0.375, 0.3037], ["As", 0.625, 0.625, 0.3037], ["As", 0.875, 0.875, 0.3037], ["Ga", 0.0, 0.0, 0.2603], ["Ga", 0.25, 0.25, 0.2603], ["Ga", 0.0, 0.5, 0.2603], ["Ga", 0.25, 0.75, 0.2603], ["Ga", 0.5, 0.0, 0.2603], ["Ga", 0.75, 0.25, 0.2603], ["Ga", 0.5, 0.5, 0.2603], ["Ga", 0.75, 0.75, 0.2603], ["As", 0.125, 0.375, 0.2169], ["As", 0.375, 0.125, 0.2169], ["As", 0.125, 0.875, 0.2169], ["As", 0.375, 0.625, 0.2169], ["As", 0.625, 0.375, 0.2169], ["As", 0.875, 0.125, 0.2169], ["As", 0.625, 0.875, 0.2169], ["As", 0.875, 0.625, 0.2169], ["Ga", 0.0, 0.25, 0.1736], ["Ga", 0.25, 0.0, 0.1736], ["Ga", 0.0, 0.75, 0.1736], ["Ga", 0.25, 0.5, 0.1736], ["Ga", 0.5, 0.25, 0.1736], ["Ga", 0.75, 0.0, 0.1736], ["Ga", 0.5, 0.75, 0.1736], ["Ga", 0.75, 0.5, 0.1736], ["As", 0.125, 0.125, 0.1302], ["As", 0.375, 0.375, 0.1302], ["As", 0.125, 0.625, 0.1302], ["As", 0.375, 0.875, 0.1302], ["As", 0.625, 0.125, 0.1302], ["As", 0.875, 0.375, 0.1302], ["As", 0.625, 0.625, 0.1302], ["As", 0.875, 0.875, 0.1302], ["Ga", 0.0076, 0.9937, 0.0874], ["Ga", 0.2502, 0.2506, 0.0862], ["Ga", 0.0, 0.503, 0.085], ["Ga", 0.2483, 0.7448, 0.0853], ["Ga", 0.4991, 0.0042, 0.0864], ["Ga", 0.7485, 0.2474, 0.0852], ["Ga", 0.504, 0.4995, 0.0834], ["Ga", 0.7559, 0.7415, 0.0867], ["As", 0.1377, 0.3836, 0.0425], ["As", 0.3747, 0.126, 0.0406], ["As", 0.1156, 0.8626, 0.04], ["As", 0.3669, 0.6145, 0.0404], ["As", 0.6336, 0.369, 0.0349], ["As", 0.8745, 0.1095, 0.0451], ["As", 0.6205, 0.8677, 0.0451], ["As", 0.8556, 0.6044, 0.0418], ["Ga", 0.9922, 0.2568, 0.0112], ["Ga", 0.273, 0.9675, 0.004], ["Ga", 0.9683, 0.7334, 0.9989], ["Ga", 0.2673, 0.4853, 0.9837], ["Ga", 0.4791, 0.2681, 0.9942], ["Ga", 0.7669, 0.9595, 0.0028], ["Ga", 0.4811, 0.7582, 0.0023], ["Ga", 0.7671, 0.424, 0.9758], ["Ga", 0.9224, 0.8682, 0.7938], ["O", 0.5556, 0.9694, 0.8192], ["Ga", 0.5565, 0.1676, 0.605], ["Y", 0.4044, 0.8341, 0.8242], ["O", 0.4024, 0.0067, 0.8867], ["Ga", 0.0336, 0.3595, 0.9362], ["Y", 0.0035, 0.6999, 0.5097], ["O", 0.7357, 0.3135, 0.932], ["Y", 0.2298, 0.2034, 0.5818], ["Ga", 0.8022, 0.688, 0.8523], ["O", 0.4292, 0.2006, 0.8474], ["Ga", 0.841, 0.2583, 0.6274], ["Ga", 0.283, 0.5534, 0.8478], ["O", 0.2104, 0.1002, 0.6466], ["Ga", 0.3044, 0.5721, 0.7121], ["O", 0.7868, 0.7608, 0.8013], ["O", 0.3374, 0.3606, 0.5605], ["O", 0.4699, 0.2809, 0.6986], ["O", 0.3984, 0.1832, 0.6237], ["O", 0.3764, 0.8338, 0.543], ["Ga", 0.8103, 0.0261, 0.6172], ["O", 0.1428, 0.5797, 0.8744], ["O", 0.5984, 0.1759, 0.5499], ["O", 0.01, 0.0309, 0.8914], ["Y", 0.2286, 0.9884, 0.4976], ["O", 0.864, 0.3979, 0.6606], ["Ga", 0.6121, 0.5989, 0.5201], ["O", 0.133, 0.9895, 0.5655], ["Ga", 0.0871, 0.8947, 0.8552], ["Ga", 0.644, 0.0011, 0.7737], ["O", 0.6811, 0.5625, 0.8526], ["O", 0.1901, 0.7844, 0.4893], ["O", 0.8085, 0.9439, 0.6704], ["O", 0.7383, 0.8885, 0.597], ["Y", 0.4674, 0.2749, 0.5098], ["O", 0.4098, 0.7776, 0.8897], ["O", 0.3943, 0.9442, 0.4683], ["O", 0.6756, 0.5301, 0.5683], ["O", 0.229, 0.0071, 0.9511], ["O", 0.9417, 0.5456, 0.5409], ["Y", 0.343, 0.3097, 0.7898], ["Ga", 0.7254, 0.6991, 0.9449], ["Y", 0.1748, 0.0149, 0.7683], ["Ga", 0.5518, 0.4917, 0.6033], ["O", 0.004, 0.3548, 0.8019], ["O", 0.1706, 0.7195, 0.5779], ["Y", 0.8603, 0.5379, 0.6], ["O", 0.0419, 0.2034, 0.9593], ["Y", 0.7836, 0.4117, 0.8738], ["Ga", 0.5431, 0.5423, 0.827], ["O", 0.2359, 0.9558, 0.8352], ["Ga", 0.7365, 0.1191, 0.5242], ["Ga", 0.7916, 0.495, 0.7089], ["Ga", 0.0668, 0.041, 0.6609], ["O", 0.7656, 0.5465, 0.9393], ["Ga", 0.6598, 0.7295, 0.77], ["O", 0.836, 0.6739, 0.6513], ["O", 0.0067, 0.0219, 0.8065], ["O", 0.9018, 0.5628, 0.8564], ["O", 0.6152, 0.7502, 0.5431], ["Y", 0.2389, 0.5232, 0.6017], ["O", 0.0911, 0.357, 0.7097], ["O", 0.5327, 0.6874, 0.8013], ["O", 0.3328, 0.8921, 0.7612], ["O", 0.3174, 0.8713, 0.6283], ["O", 0.3001, 0.4368, 0.7428], ["O", 0.7467, 0.0453, 0.9562], ["Ga", 0.5911, 0.3571, 0.6766], ["Ga", 0.1644, 0.6903, 0.7791], ["Ga", 0.153, 0.6724, 0.9211], ["O", 0.4486, 0.9974, 0.6903], ["Ga", 0.7597, 0.835, 0.5369], ["Y", 0.0077, 0.7088, 0.6859], ["O", 0.1169, 0.3085, 0.5314], ["O", 0.395, 0.3892, 0.9692], ["O", 0.8238, 0.7554, 0.4876], ["O", 0.5219, 0.4078, 0.7949], ["O", 0.3141, 0.3349, 0.4702], ["Ga", 0.9794, 0.9786, 0.5431], ["O", 0.4335, 0.5984, 0.5948], ["O", 0.2021, 0.1878, 0.8918], ["O", 0.7438, 0.3038, 0.8202], ["O", 0.5936, 0.7715, 0.6555], ["Ga", 0.115, 0.0947, 0.9283], ["O", 0.9273, 0.3853, 0.9799], ["O", 0.1574, 0.1215, 0.4523], ["Ga", 0.8867, 0.9683, 0.7192], ["O", 0.3112, 0.4945, 0.663], ["O", 0.9409, 0.1256, 0.6365], ["Y", 0.0306, 0.1929, 0.8373], ["O", 0.6952, 0.3659, 0.7227], ["O", 0.983, 0.3536, 0.8827], ["Y", 0.3431, 0.3255, 0.9054], ["Ga", 0.2416, 0.4027, 0.5152], ["Ga", 0.2916, 0.1007, 0.8542], ["O", 0.6063, 0.5155, 0.6601], ["O", 0.869, 0.3469, 0.583], ["O", 0.5172, 0.4731, 0.4985], ["O", 0.6939, 0.9676, 0.5124], ["O", 0.5056, 0.9971, 0.5987], ["O", 0.6804, 0.0887, 0.883], ["Ga", 0.3248, 0.8932, 0.9199], ["O", 0.7369, 0.7757, 0.8954], ["Ga", 0.1697, 0.8636, 0.6039], ["O", 0.1761, 0.6704, 0.7224], ["Ga", 0.4424, 0.6459, 0.9187], ["Ga", 0.039, 0.4396, 0.7552], ["O", 0.09, 0.8193, 0.7981], ["Y", 0.4864, 0.7937, 0.5979], ["O", 0.9359, 0.8204, 0.7356], ["Ga", 0.2737, 0.7158, 0.5323], ["O", 0.5432, 0.133, 0.4727], ["Ga", 0.7491, 0.8073, 0.6462], ["O", 0.5828, 0.1517, 0.7593], ["O", 0.0496, 0.5604, 0.6369], ["O", 0.0403, 0.6548, 0.9583], ["Ga", 0.0371, 0.4139, 0.6606], ["Ga", 0.0355, 0.4846, 0.8425], ["O", 0.5936, 0.8638, 0.7439], ["Ga", 0.571, 0.647, 0.6893], ["O", 0.2034, 0.1725, 0.8095], ["O", 0.298, 0.6172, 0.9448], ["O", 0.5598, 0.6872, 0.9568], ["O", 0.3065, 0.1652, 0.7383], ["O", 0.379, 0.864, 0.9758], ["O", 0.9231, 0.8293, 0.5535], ["O", 0.5077, 0.2025, 0.9424], ["O", 0.8298, 0.8214, 0.9715], ["O", 0.1734, 0.8245, 0.9005], ["O", 0.0777, 0.6139, 0.4521], ["O", 0.427, 0.691, 0.7101], ["Ga", 0.664, 0.1699, 0.9333], ["O", 0.688, 0.621, 0.7279], ["O", 0.3001, 0.6702, 0.8103], ["Ga", 0.6475, 0.3101, 0.7774], ["O", 0.0328, 0.0431, 0.7159], ["O", 0.3428, 0.1181, 0.5318], ["O", 0.9272, 0.84, 0.8542], ["O", 0.271, 0.3945, 0.844], ["O", 0.5794, 0.336, 0.6196], ["O", 0.8016, 0.9955, 0.7668], ["O", 0.711, 0.1546, 0.6302], ["O", 0.1854, 0.4078, 0.9395], ["O", 0.4362, 0.5338, 0.875], ["O", 0.6321, 0.6308, 0.4628], ["Ga", 0.3714, 0.0235, 0.6381], ["Ga", 0.5337, 0.0773, 0.8612], ["Y", 0.2738, 0.3051, 0.6843], ["O", 0.0958, 0.5497, 0.7925], ["Y", 0.4988, 0.9891, 0.5248], ["Y", 0.9372, 0.3587, 0.5212], ["O", 0.1532, 0.3432, 0.6267], ["O", 0.9027, 0.4041, 0.4547], ["O", 0.018, 0.9712, 0.4885], ["O", 0.8625, 0.0815, 0.5611], ["Ga", 0.4578, 0.1335, 0.7219], ["O", 0.2324, 0.559, 0.5277], ["Ga", 0.4382, 0.8562, 0.7218], ["O", 0.9365, 0.5395, 0.725], ["O", 0.0614, 0.8784, 0.6465], ["O", 0.7964, 0.2359, 0.4928], ["Y", 0.8235, 0.9483, 0.9014]]}, "definitions": "The barrier for holes is the channel's valence edge less the insulator's, and that for electrons is the insulator's conduction edge less the channel's. By our own rule, the glass's valence edge passes over one filled level for every 20 anions, which in oxides usually puts it 0.2 to 0.7 eV under the highest, and with nitrogen can put it further. Its conduction edge passes over up to as many empty levels that are spread over fewer than ten atoms.", "run_times": ["r²SCAN and HSE06 on the channel's crystal in our DFT code (8 atoms): 46 s on 16 vCPUs (Intel Xeon).", "melt, quench and vibrations of the glass with PET-MAD, 6 runs (115 atoms): 2,493 to 2,581 s each on 4 vCPUs (AMD EPYC).", "r²SCAN relaxation of the glass in our DFT code, 6 runs (115 atoms): 159 to 598 s each on 16 vCPUs (AMD EPYC, Intel Xeon).", "levels of the glass in our DFT code, once with HSE06 and twice with dielectric-dependent PBE0, 6 runs (115 atoms): 374 to 650 s each on 16 vCPUs (AMD EPYC).", "melt and quench of the insulator on the channel with PET-MAD, 10 runs (250 atoms): 630 to 1,805 s each on 16 vCPUs (AMD EPYC, Intel Xeon).", "r²SCAN relaxation of the stack in our DFT code, 10 runs (250 atoms): 332 to 752 s each on 16 vCPUs (AMD EPYC, Intel Xeon)."]}